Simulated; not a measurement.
{"material": "amorphous SiO₂/largely crystalline HfO₂ with an oxide layer of 75% Ba and 25% Ag", "family": "dipole layers between amorphous silica and largely crystalline hafnia", "design": {"dopant": "Ba", "codopant": "Ag", "share": 25}, "added_cations_1e14_per_cm2": {"Ag": 1.81, "Ba": 5.44}, "method": "Learned potentials made this structure. NEP89 quenched the two films, and PET-MAD relaxed them, and then, with every mass set to 25 u, melted the middle of the stack at 5000 K, held it at 3200 K for 4.5 ps, cooled it to 1400 K in 9 ps and then to 100 K, and relaxed it. r²SCAN at 500 eV (PAW, Γ point, dipole correction) then relaxed it for up to 12 steps, towards 0.12 eV/Å. Atoms tagged 0 stayed where the potentials put them, and those tagged 2 moved as one body. The undoped stacks' and crystalline oxides' values were calculated beforehand in the DFT code, with the same PAW files. A threshold shift is the vacuum step of a blank, which is the same stack with a layer of HfO₂, less this stack's.", "check_against_measurements": "This method missed its check: for six elements, differences between mean shifts were 0.32 V off, where 0.25 was allowed and predicting no change gives 0.44. That supports a large change's direction, and not its size. The other quantities are unchecked. No measured shift was compared for Ag. No measured shift was compared for Ba.", "limits": "There is no silicon channel, gate metal or fixed charge, and the layer was put at the interface by hand. The potentials have no explicit long-range electrostatics. PET-MAD's energies favour large dipoles more than r²SCAN's do, so it probably exaggerates differences between layers. The slab's free faces can set its gap. The melt's height is fixed by an assumed volume for each oxide, which the added thickness mostly repeats.", "note": "This is one small glass. Its step scatters from glass to glass by 0.6 to 1.2 V, depending on the layer, so only the mean of many is a prediction. A state's shares are as the DFT code divides it among the atoms, and another division would give other shares.", "zero_of_the_shifts": "The blank only adds HfO₂ to HfO₂, which should shift nothing, yet its vacuum step lies 0.26 ± 0.05 V from that of the stack with no layer, for an unknown cause. So the zero of these shifts is unsure by about that much, and those from the blank were mostly more negative than the measured ones.", "threshold_shift_of_all_cells_V": {"mean": -1.365, "standard_error": 0.095, "cells": 126, "mean_from_the_stack_with_no_layer": -1.102}, "r2SCAN": {"vacuum_step_hafnia_less_silica_eV": -0.941, "slab_gap_eV": 3.226, "highest_filled_state_shares": {"O": 0.5, "Si": 0.01, "Hf": 0.02, "Ba": 0.01, "Ag": 0.47}, "lowest_empty_state_shares": {"O": 0.48, "Si": 0.0, "Hf": 0.51, "Ba": 0.0, "Ag": 0.0}, "threshold_shift_V": 0.394, "largest_force_left_eV_per_angstrom": 0.076, "dopants": {"Ag": {"effective_coordination_number": 2.53, "oxygen_bond_angstrom": 2.176, "share_of_its_oxygens_on_Si": 0.5, "share_of_its_oxygens_on_Hf": 0.5}, "Ba": {"effective_coordination_number": 5.53, "oxygen_bond_angstrom": 2.722, "share_of_its_oxygens_on_Si": 0.54, "share_of_its_oxygens_on_Hf": 0.57}}, "Si_O_Si_bridges": 43, "oxygens_on_one_Si": 11, "O_O_bonds": 0}, "structure_from_the_learned_potentials": {"cell_angstrom": [10.5, 10.5, 29.0], "elements": "O O Si Si O O O O O Si O O O Si Si Si O O Si O Si O O Si O Si O Si O O O O O O O Si Si O Si O Si Si Si O O O Si Si O Si O O O O Si O O Si O O O O O O Si O O O O O Si O Hf O O O O Hf Hf Hf O O O O O Hf O Hf O Hf O O O O Hf Hf O O Hf O O O Hf Hf Hf O O O O Hf O O Hf O O Hf Hf O O O O O O O O Hf O Hf O O O O Hf O O O Hf Hf O Hf O O Hf O O Ba O O Ba Ba O O Ag Ba Ba O Ag Ba O", "tags": "010111000101001111101011001110110110000000100001010000011011101101010011221212221111212121112222121211121222112221121122122111121112122122211212111111111111111", "positions_angstrom": [[4.548, 9.423, 6.061], [9.789, 3.46, 9.155], [1.286, 8.733, 8.67], [0.641, 2.63, 9.493], [7.127, 10.169, 15.451], [4.328, 10.449, 9.868], [8.358, 1.677, 8.231], [8.595, 7.397, 7.524], [8.01, 4.345, 7.336], [4.196, 6.494, 10.048], [7.079, 8.586, 5.571], [0.61, 1.645, 10.772], [4.397, 6.359, 8.448], [4.321, 5.8, 6.951], [5.165, 9.47, 10.967], [7.588, 8.768, 14.69], [8.791, 8.57, 9.794], [8.975, 7.384, 11.972], [9.236, 5.837, 11.374], [0.946, 1.65, 8.213], [9.344, 7.328, 8.953], [2.76, 8.645, 7.982], [6.095, 1.597, 9.507], [4.286, 3.886, 11.588], [8.089, 6.135, 5.345], [7.242, 4.876, 5.992], [6.429, 7.643, 14.616], [4.449, 1.539, 9.477], [8.059, 9.278, 13.195], [6.336, 0.711, 5.089], [4.721, 7.921, 10.614], [2.612, 6.327, 10.409], [6.229, 2.314, 7.128], [6.834, 9.482, 10.963], [2.746, 4.325, 12.069], [0.662, 1.818, 6.602], [0.393, 9.435, 5.995], [3.767, 2.085, 8.063], [6.037, 2.273, 5.531], [2.039, 2.406, 6.026], [8.977, 3.139, 7.8], [6.831, 1.205, 8.129], [0.596, 0.06, 11.234], [0.237, 0.528, 5.696], [6.647, 10.227, 7.508], [4.456, 2.57, 5.39], [3.451, 2.866, 6.646], [8.395, 8.915, 11.397], [1.895, 8.942, 5.553], [1.759, 5.046, 10.944], [9.952, 2.892, 6.517], [6.951, 3.549, 5.019], [3.434, 4.455, 6.928], [9.718, 8.455, 5.402], [8.378, 7.651, 5.937], [4.009, 2.574, 10.637], [1.631, 3.892, 9.804], [3.227, 8.516, 6.408], [9.515, 10.173, 11.495], [8.387, 4.785, 12.183], [4.822, 10.128, 12.39], [3.613, 6.975, 6.081], [5.116, 3.409, 12.857], [4.9, 5.202, 10.81], [6.135, 9.835, 6.011], [8.97, 5.972, 9.771], [0.512, 7.299, 8.847], [0.384, 5.579, 11.603], [0.296, 9.447, 7.608], [5.799, 5.492, 6.385], [3.986, 0.16, 17.066], [1.257, 9.58, 10.07], [1.502, 0.146, 22.451], [5.336, 8.901, 21.972], [4.439, 8.054, 19.219], [0.133, 0.15, 23.924], [9.264, 4.064, 19.555], [9.338, 1.896, 23.551], [1.501, 7.146, 22.45], [9.338, 8.895, 23.554], [1.347, 3.661, 20.35], [2.899, 5.52, 19.098], [6.553, 0.237, 20.384], [6.571, 7.051, 20.376], [5.382, 7.149, 23.93], [7.636, 5.311, 19.443], [8.193, 0.146, 23.98], [4.349, 6.318, 20.16], [2.613, 1.896, 22.167], [0.495, 5.414, 19.652], [3.84, 2.568, 19.624], [6.861, 3.444, 20.316], [0.134, 7.149, 23.924], [8.193, 3.647, 23.978], [4.086, 8.895, 23.555], [6.75, 7.147, 22.456], [4.594, 1.13, 15.871], [0.086, 5.402, 21.967], [6.574, 1.353, 16.525], [7.861, 1.897, 22.168], [7.696, 1.622, 18.324], [9.202, 10.361, 20.173], [3.953, 3.999, 18.039], [1.501, 3.647, 22.45], [6.187, 8.935, 19.531], [8.193, 7.146, 23.981], [5.382, 0.148, 23.929], [7.862, 5.398, 22.167], [1.856, 6.893, 15.282], [5.72, 1.923, 19.587], [7.864, 8.896, 22.168], [5.382, 3.648, 23.93], [4.085, 5.396, 23.556], [3.812, 4.906, 16.261], [1.526, 0.107, 20.28], [4.086, 1.895, 23.557], [8.998, 7.351, 17.481], [9.196, 6.683, 19.521], [0.087, 8.901, 21.968], [5.335, 5.401, 21.973], [2.666, 0.702, 17.768], [0.133, 3.648, 23.922], [2.941, 3.647, 23.978], [5.44, 5.287, 18.906], [0.983, 3.869, 15.035], [8.962, 1.788, 19.894], [5.568, 2.804, 17.719], [6.751, 0.146, 22.457], [7.317, 8.351, 18.037], [10.447, 1.786, 18.649], [7.854, 5.583, 17.473], [2.941, 0.146, 23.979], [1.779, 5.172, 16.189], [0.086, 1.901, 21.965], [2.615, 8.897, 22.164], [3.722, 9.225, 16.347], [9.338, 5.396, 23.552], [6.75, 3.647, 22.456], [5.335, 1.902, 21.972], [1.861, 1.941, 19.204], [10.397, 8.702, 17.995], [2.94, 7.146, 23.977], [0.234, 9.135, 19.903], [2.613, 5.397, 22.166], [2.06, 3.395, 17.671], [2.538, 2.1, 13.897], [5.276, 0.085, 18.152], [8.86, 8.041, 15.504], [7.001, 1.224, 12.828], [5.11, 7.117, 16.675], [1.237, 7.239, 20.34], [1.368, 10.464, 12.638], [1.758, 8.423, 16.99], [9.508, 3.34, 16.78], [0.459, 8.184, 13.688], [0.285, 5.706, 17.574], [4.28, 9.387, 14.261], [6.833, 5.025, 14.019], [7.386, 2.572, 15.266]]}, "structure_after_r2SCAN": {"cell_angstrom": [10.5, 10.5, 29.0], "elements": "O O Si Si O O O O O Si O O O Si Si Si O O Si O Si O O Si O Si O Si O O O O O O O Si Si O Si O Si Si Si O O O Si Si O Si O O O O Si O O Si O O O O O O Si O O O O O Si O Hf O O O O Hf Hf Hf O O O O O Hf O Hf O Hf O O O O Hf Hf O O Hf O O O Hf Hf Hf O O O O Hf O O Hf O O Hf Hf O O O O O O O O Hf O Hf O O O O Hf O O O Hf Hf O Hf O O Hf O O Ba O O Ba Ba O O Ag Ba Ba O Ag Ba O", "tags": "010111000101001111101011001110110110000000100001010000011011101101010011221212221111212121112222121211121222112221121122122111121112122122211212111111111111111", "positions_angstrom": [[4.548, 9.423, 6.061], [9.779, 3.444, 9.16], [1.286, 8.733, 8.67], [0.631, 2.615, 9.494], [6.873, 9.927, 15.207], [4.31, 10.39, 9.683], [8.358, 1.677, 8.231], [8.595, 7.397, 7.524], [8.01, 4.345, 7.336], [4.16, 6.456, 10.035], [7.079, 8.586, 5.571], [0.579, 1.625, 10.768], [4.397, 6.359, 8.448], [4.321, 5.8, 6.951], [5.154, 9.439, 10.796], [7.285, 8.585, 14.36], [8.845, 8.555, 9.751], [8.869, 7.307, 11.889], [9.184, 5.774, 11.304], [0.946, 1.65, 8.213], [9.358, 7.296, 8.932], [2.76, 8.645, 7.982], [6.077, 1.597, 9.508], [4.236, 3.834, 11.532], [8.089, 6.135, 5.345], [7.242, 4.876, 5.992], [6.085, 7.518, 14.196], [4.424, 1.5, 9.446], [7.82, 9.214, 12.945], [6.336, 0.711, 5.089], [4.668, 7.881, 10.599], [2.576, 6.311, 10.388], [6.229, 2.314, 7.128], [6.798, 9.424, 10.691], [2.716, 4.305, 12.036], [0.662, 1.818, 6.602], [0.393, 9.435, 5.995], [3.767, 2.085, 8.063], [6.037, 2.273, 5.531], [2.039, 2.406, 6.026], [8.977, 3.139, 7.8], [6.831, 1.205, 8.129], [0.542, 0.032, 11.212], [0.237, 0.528, 5.696], [6.647, 10.227, 7.508], [4.456, 2.57, 5.39], [3.451, 2.866, 6.646], [8.318, 8.872, 11.302], [1.895, 8.942, 5.553], [1.726, 5.032, 10.923], [9.952, 2.892, 6.517], [6.951, 3.549, 5.019], [3.434, 4.455, 6.928], [9.718, 8.455, 5.402], [8.378, 7.651, 5.937], [3.933, 2.49, 10.623], [1.62, 3.874, 9.784], [3.227, 8.516, 6.408], [9.466, 10.138, 11.463], [8.369, 4.668, 12.071], [4.843, 10.183, 12.177], [3.613, 6.975, 6.081], [5.103, 3.351, 12.762], [4.854, 5.138, 10.745], [6.135, 9.835, 6.011], [8.951, 5.929, 9.7], [0.512, 7.299, 8.847], [0.342, 5.57, 11.551], [0.296, 9.447, 7.608], [5.799, 5.492, 6.385], [3.646, -0.018, 16.624], [1.25, 9.578, 10.062], [1.131, -0.076, 21.955], [4.965, 8.678, 21.476], [4.04, 7.812, 18.713], [-0.238, -0.072, 23.428], [8.888, 3.827, 19.078], [8.968, 1.674, 23.056], [1.13, 6.924, 21.954], [8.968, 8.672, 23.058], [0.992, 3.458, 19.867], [2.527, 5.33, 18.522], [6.205, -0.01, 19.907], [6.17, 6.815, 19.881], [5.011, 6.927, 23.434], [7.238, 5.062, 18.944], [7.822, -0.076, 23.484], [3.949, 6.091, 19.653], [2.242, 1.674, 21.672], [0.097, 5.193, 19.175], [3.476, 2.344, 19.149], [6.474, 3.23, 19.842], [-0.237, 6.927, 23.429], [7.822, 3.424, 23.482], [3.715, 8.673, 23.059], [6.379, 6.924, 21.96], [4.309, 0.931, 15.45], [-0.285, 5.18, 21.471], [6.287, 1.14, 16.119], [7.49, 1.674, 21.672], [7.347, 1.384, 17.9], [8.862, 10.149, 19.728], [3.619, 3.743, 17.561], [1.13, 3.424, 21.955], [5.792, 8.7, 19.038], [7.822, 6.923, 23.485], [5.011, -0.074, 23.433], [7.491, 5.175, 21.671], [1.78, 6.732, 15.026], [5.354, 1.676, 19.145], [7.493, 8.673, 21.672], [5.011, 3.426, 23.434], [3.714, 5.174, 23.06], [3.475, 4.526, 15.743], [1.193, -0.122, 19.789], [3.715, 1.673, 23.061], [8.621, 7.093, 17.046], [8.784, 6.43, 19.068], [-0.284, 8.678, 21.472], [4.964, 5.179, 21.477], [2.307, 0.567, 17.257], [-0.238, 3.425, 23.427], [2.57, 3.425, 23.482], [5.054, 5.058, 18.411], [0.632, 3.784, 14.594], [8.614, 1.57, 19.456], [5.242, 2.578, 17.286], [6.38, -0.077, 21.961], [6.935, 8.092, 17.58], [10.098, 1.556, 18.205], [7.485, 5.321, 16.97], [2.57, -0.076, 23.483], [1.455, 4.976, 15.818], [-0.285, 1.679, 21.47], [2.244, 8.674, 21.668], [3.348, 9.055, 15.919], [8.967, 5.174, 23.057], [6.379, 3.424, 21.96], [4.964, 1.679, 21.476], [1.504, 1.73, 18.752], [10.003, 8.478, 17.527], [2.569, 6.924, 23.482], [-0.126, 8.93, 19.423], [2.242, 5.174, 21.67], [1.668, 3.196, 17.221], [2.465, 2.052, 13.748], [4.886, -0.127, 17.745], [8.533, 7.736, 15.08], [6.99, 1.29, 12.442], [4.586, 6.881, 16.142], [0.858, 7.017, 19.846], [1.304, 10.403, 12.615], [1.46, 8.297, 16.744], [9.262, 3.082, 16.341], [0.36, 8.099, 13.537], [-0.12, 5.532, 17.114], [4.025, 9.248, 13.855], [6.789, 4.952, 13.905], [7.181, 2.336, 14.903]]}, "run_times": ["melt and quench of 2 cells with the learned potential PET-MAD, 64 runs (159 atoms): 2,078 to 5,082 s each on 4 vCPUs (AMD EPYC, Intel Xeon).", "r²SCAN relaxation, 126 runs (159 atoms): 127 to 819 s each on 16 vCPUs (AMD EPYC, Intel Xeon).", "HSE06 single point, 4 runs (159 atoms): 568 to 1,014 s each on 16 vCPUs (AMD EPYC, Intel Xeon)."]}